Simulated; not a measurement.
{"formula": "MnAs", "space_group": "P6_3/mmc", "property": "surface energy and work function", "of": {"face": "(1 0 -1 2)", "termination": "As, with 2 Mn at 0.36 Å beneath it as cut"}, "method": {"name": "r²SCAN on a slab", "program": "dft", "known_error": "In our r²SCAN tests on four faces of Fe and Ni, work functions were 0.25 to 1.0 eV too low, and Fe's mean surface energy matched measurement; other magnets' are untested."}, "notes": ["The slab was started in the crystal's magnetic order, and no other was tried at the face.", "The surface stress is rough: in our test on one face of a metal, it went from 0.8 to 1.9 N/m with the mesh and the thickness.", "The moments are sizes, for each element's outermost atoms, however deep those lie. Each is within a sphere whose radius is about 0.4 of its atom's shortest bond, so a change in that bond at the face changes the value by that alone.", "The cut breaks 18.5 Mn–As (2.59 Å) and 6.2 Mn–Mn (2.85 Å) bonds per nm², for the two new faces together.", "The slab is bare and stoichiometric. A learned potential (PET-OMat) chose its cut and starting positions, from which r²SCAN relaxed it, with its middle held. A reconstruction may have been missed, and no other thickness was tried.", "The remaining notes are on the crystal's structure and ground state.", "r²SCAN can give a metal moments that are too large, or that the real one lacks, and can choose the wrong order.", "r²SCAN's large moments on Mn made several metals' volumes over 5% too large in our tests."], "caution": "Some of these results are doubtful; see the notes after them.", "values": {"surface_energy_J_per_m2": 0.83, "work_function_eV": 4.43, "tensile_surface_stress_averaged_over_directions_N_per_m": 1.6, "outer_atoms_move_out_from_slab_middle_A": {"As": 0.01}, "moment_within_spheres_of_topmost_atoms_μB": {"Mn": 3.98}, "their_moment_within_spheres_in_the_crystal_μB": {"Mn": 3.72}}, "structure": {"cell": {"a": 3.747, "c": 5.705}, "sites": [["Mn", "2a", 0, 0, 0], ["As", "2c", "1/3", "2/3", 0.25]], "relaxed_in": "r²SCAN", "starting_structure": "a calculated one from the Materials Project", "slab": {"atoms": 24, "thickness_A": 12.9, "surface_cell": {"a": 3.75, "b": 8.64, "gamma": 90.0}}}, "ground_state": {"method": "r²SCAN", "program": "dft", "energy_above_hull_meV_per_atom": 0, "magnetic_order": "ferromagnetic"}, "notes_on_the_results": {"notes": ["Relaxed in a learned potential, the crystal itself gains a little by distorting, which may have lowered this surface energy by up to 0.05 J/m².", "The remaining notes are on the crystal's structure and ground state.", "The crystal's relaxation began in space group Pnma with 8 atoms in the primitive cell, and ended within 0.03 Å of the higher symmetry of space group P6_3/mmc."]}, "run_times": {"this_property": ["The learned potential PET-OMat, first guess at the structure, which DFT may not use (8 atoms): 10 s on 4 vCPUs (AMD EPYC).", "The learned potential PET-OMat, screening and relaxations of candidate slabs, 3 runs (at most 96 atoms): from 38 s (1 face) to 1.9 min (13 faces) on 16 vCPUs (Intel Xeon), summing to 3.2 min.", "r²SCAN relaxation in a fixed cell, 4 runs (spin-polarised, cell with vacuum): from 40 s (16 atoms, 70 k-points, 4 steps) to 70 s (24 atoms, 50 k-points, 5 steps) on 16 vCPUs, summing to 3.6 min.", "r²SCAN single point, 7 runs (spin-polarised): from 27 s (8 atoms, 1,500 k-points) to 81 s (24 atoms, 105 k-points, cell with vacuum) on 16 vCPUs (AMD EPYC), summing to 5.3 min.", "Together these used 3.2 vCPU-hours.", "These runs were for 4 cuts of its faces together."]}}